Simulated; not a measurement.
{"formula": "Li3OsCl8", "space_group": "C222", "property": "electric field gradients and quadrupole couplings", "method": {"name": "r²SCAN", "program": "dft", "known_error": "These runs use the DFT code's usual PAW data, as the ground state did."}, "notes": ["The gradients are for atoms at rest. Vzz is the tensor's principal value of largest size. A coupling is the size of eQVzz/h, for the isotope's tabulated quadrupole moment Q (Stone, IAEA, INDC(NDS)-0833, 2021). A site's number counts its element's sites in the structure's order.", "Spin–orbit coupling is left out, which can move the gradients at and beside Os. In our tests it moved some heavy elements' by next to nothing, and Bi's in Bi₂Se₃ by over half.", "We haven't compared a gradient at Os with measurement, so the known error doesn't cover it.", "The gradients are those of the magnetic state, whose order, uneven filling of the orbitals or slight distortion can give a site a gradient or an asymmetry that the structure's symmetry forbids. Where it makes a site's atoms differ, the largest is given. An NQR line leaves out the hyperfine field of that order, which would split it.", "The gradient at Os depends on how its open d shell is filled, which spin–orbit coupling, left out here, can change. In our tests on four salts of Fe with nearly degenerate d orbitals, the splittings were mostly 1.6 to 3 times too large.", "The remaining notes are on the crystal's structure and ground state.", "With spin–orbit coupling a gap in r²SCAN is usually too narrow, so it needn't be nearer the real one than the gap without.", "The magnetic orders were compared without spin–orbit coupling, which is strong on Os, and can change which is lowest.", "r²SCAN can choose the wrong magnetic order, or give one to a crystal that really has none."], "caution": "The crystal's structure or ground state is in some doubt; see the notes after the results.", "values": {"sites": {"Li1": {"Vzz_1e21_V_per_m2": -0.22, "asymmetry": 0.18, "isotope": "7Li", "quadrupole_coupling_size_MHz": 0.208, "highest_NQR_line_MHz": 0.105}, "Li2": {"Vzz_1e21_V_per_m2": -0.094, "asymmetry": 0.63, "isotope": "7Li", "quadrupole_coupling_size_MHz": 0.091, "highest_NQR_line_MHz": 0.048}, "Os": {"Vzz_1e21_V_per_m2": -9.94, "asymmetry": 0.13, "Vzz_axis": "along b (towards a neighbouring Cl)", "isotope": "189Os", "quadrupole_coupling_size_MHz": 207, "highest_NQR_line_MHz": 104}, "Cl1": {"Vzz_1e21_V_per_m2": -4.78, "asymmetry": 0.41, "isotope": "35Cl", "quadrupole_coupling_size_MHz": 9.45, "highest_NQR_line_MHz": 4.85}, "Cl2": {"Vzz_1e21_V_per_m2": 17.2, "asymmetry": 0.02, "isotope": "35Cl", "quadrupole_coupling_size_MHz": 33.9, "highest_NQR_line_MHz": 17.0}, "Cl3": {"Vzz_1e21_V_per_m2": 19.0, "asymmetry": 0.11, "isotope": "35Cl", "quadrupole_coupling_size_MHz": 37.5, "highest_NQR_line_MHz": 18.8}}}, "structure": {"cell": {"a": 7.433, "b": 9.917, "c": 7.502}, "sites": [["Li", "2a", 0, 0, 0], ["Li", "4k", 0.25, 0.25, 0.819], ["Os", "2d", 0, 0, 0.5], ["Cl", "4g", 0, 0.2392, 0], ["Cl", "4h", 0, 0.2309, 0.5], ["Cl", "8l", 0.2229, 0.0024, 0.7177]], "relaxed_in": "r²SCAN", "starting_structure": "a calculated one from the Alexandria database"}, "ground_state": {"method": "r²SCAN", "program": "dft", "energy_above_hull_meV_per_atom": 41, "magnetic_order": "antiferromagnetic"}, "notes_on_the_results": {"notes": ["By Löwdin's projections in the DFT code, Os's d orbitals hold 6.15 electrons, and dxy + dx²−y² − (dxz + dyz)/2 − dz² is −0.03, with z along the axis of Vzz. These counts move charge from anions to cations, so they compare only between sites with like neighbours, and to about 0.03 electron. A positive imbalance makes Vzz more positive, but uneven p orbitals, which aren't counted, often outweigh it.", "The remaining notes are on the crystal's structure and ground state.", "Without a U, the gap in r²SCAN of a compound with moments on an open d shell can be several times too narrow."]}, "run_times": {"this_property": ["r²SCAN single point with electric field gradients (24 atoms, 72 k-points, spin-polarised): 41 s on 4 vCPUs (Intel Xeon).", "r²SCAN single point (24 atoms, 72 k-points, spin-polarised): 35 s on 16 vCPUs (Intel Xeon).", "Together these used 12 vCPU-minutes."]}}